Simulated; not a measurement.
{"material": "amorphous Al₅₁Ca₄₉ oxide", "nominal_atomic_percent": {"Al": 22.62, "Ca": 21.73, "O": 55.65}, "how_its_cells_were_made": "The learned potential PET-MAD-S 1.6 cooled 6 melts of about 97 atoms (starting temperature 3200 to 3800 K) at 71 to 83 K/ps, with its pressure corrected to DFT's, to 45% of their starting temperature, and then to 300 K in a few ps. VASP, in r²SCAN+rVV10 without spin, then relaxed each glass's atoms and volume at 0 K. Springs kept the hot anions from pairing. So fast a quench leaves more disorder than a real glass has, and the composition may really crystallise or unmix.", "cell": "Number 4 of 6. One cell's values scatter about the glass's.", "atoms_in_the_cell": {"Al": 22, "Ca": 21, "O": 54}, "structure": {"method": "A learned potential's quench, last relaxed in r²SCAN+rVV10 by our DFT code.", "cubic_cell_side_angstrom": 11.014, "positions_angstrom": {"Al": [[10.04, 2.18, 6.41], [0.39, 6.66, 0.3], [6.48, 6.04, 5.98], [10.12, 4.0, 0.32], [0.46, 8.34, 5.03], [7.09, 2.91, 6.17], [5.7, 3.72, 0.74], [10.24, 1.49, 9.38], [6.68, 9.17, 5.83], [7.43, 7.76, 8.27], [1.98, 0.39, 10.64], [0.54, 3.72, 2.42], [4.14, 2.16, 6.17], [2.37, 6.16, 9.29], [3.33, 6.64, 1.16], [5.76, 2.23, 8.95], [7.65, 9.89, 2.76], [4.35, 10.19, 6.3], [8.45, 7.2, 3.69], [3.24, 2.02, 1.65], [2.68, 9.13, 8.92], [7.74, 4.8, 1.61]], "Ca": [[9.33, 10.84, 5.06], [2.78, 9.5, 1.85], [4.15, 4.17, 3.89], [5.28, 6.46, 9.88], [5.47, 10.04, 10.93], [5.31, 7.33, 3.35], [1.33, 6.47, 3.34], [10.79, 9.22, 2.25], [1.96, 1.21, 4.21], [3.12, 3.39, 9.41], [8.11, 7.3, 0.21], [3.63, 7.12, 6.57], [5.5, 0.8, 3.61], [8.42, 1.26, 1.17], [10.72, 7.52, 7.76], [1.35, 4.54, 6.15], [7.63, 0.06, 8.35], [9.29, 4.23, 4.58], [8.73, 4.48, 8.39], [10.6, 9.74, 10.33], [0.94, 10.84, 7.24]], "O": [[6.13, 6.72, 7.59], [7.53, 4.64, 6.09], [7.2, 10.14, 4.44], [4.31, 2.22, 7.9], [10.11, 3.17, 9.82], [10.29, 3.87, 6.75], [1.02, 10.56, 0.85], [5.63, 2.58, 5.26], [3.77, 0.57, 5.43], [9.19, 0.41, 10.26], [8.53, 2.14, 5.42], [0.87, 0.86, 9.35], [6.15, 0.8, 9.82], [10.13, 7.63, 3.96], [6.2, 5.48, 0.96], [9.22, 10.66, 2.74], [10.09, 2.95, 1.75], [3.19, 10.16, 10.24], [3.44, 5.99, 2.78], [0.38, 4.55, 3.93], [7.23, 3.15, 1.45], [8.78, 6.74, 8.7], [3.28, 5.59, 10.73], [1.71, 7.41, 1.21], [0.68, 6.35, 9.62], [1.27, 6.94, 5.77], [1.46, 9.0, 3.74], [10.18, 7.88, 0.52], [0.17, 1.25, 5.49], [8.24, 5.55, 3.1], [6.72, 8.35, 9.79], [9.74, 1.09, 7.73], [3.4, 7.54, 8.92], [1.94, 2.76, 2.55], [7.28, 7.37, 5.04], [5.37, 3.6, 10.04], [6.58, 10.84, 1.8], [0.93, 9.07, 8.78], [4.6, 3.07, 1.92], [4.45, 8.0, 1.17], [4.91, 8.76, 5.34], [7.69, 8.16, 2.41], [8.83, 5.16, 0.27], [7.14, 2.6, 7.9], [0.44, 5.0, 1.06], [5.95, 10.56, 6.84], [2.88, 3.08, 5.41], [7.93, 8.99, 7.14], [3.04, 9.68, 7.29], [10.71, 9.35, 6.16], [3.54, 0.52, 2.5], [2.81, 1.86, 11.01], [4.97, 5.84, 5.15], [2.63, 5.09, 7.96]]}}, "density": {"method": "The volume that VASP's r²SCAN+rVV10 gave after the learned potential's quench.", "known_error": "It was 4% from the measured density (root mean square) in 45 oxide glasses and dense films.", "g_per_cm3": 2.86}, "thermal_conductivity": {"method": "Calculated by the harmonic theory of Allen and Feldman, in r²SCAN+rVV10 without spin, by our plane-wave PAW DFT code. That relaxed the cell's atoms again at its volume, to 0.003 eV/Å, and found its force constants by perturbation theory, at 500 eV and Γ. They were interpolated to 4×4×4 wavevectors, with the long-ranged forces of the Born charges. A mode's diffusivity sums its couplings to the others by the heat flux, and we gave that sum's delta function a Gaussian's standard deviation of 1.2 meV, which is four spacings of the lower half of the modes. The modes have Bose–Einstein statistics, and the structure is frozen at every temperature. Anharmonicity, the long free paths of sound waves, any electrons' heat and a film's interfaces are left out.", "known_error": "It usually reads low, and it failed its check on films. For about 55 bulk oxide glasses at room temperature, it gave a median 0.8 of the measured value, and 0.65 to 1.1 for eight in ten. About a quarter of those were measured as diffusivities, which we multiplied by our own heat capacities. For 19 oxide and nitride films the median was 0.8 too, but that range was 0.5 to 1.6, and it predicted the changes between one laboratory's films no better than assuming none. In–Zn and In–Ga–Zn oxides read 0.45 to 0.75, and no oxide of Hf or Zr could be checked. Other temperatures are nearly unchecked, and the cold values can be much lower still, as Si₃N₄'s was at 100 K.", "at_300_k_w_per_m_k": 0.991, "along_x_y_and_z_at_300_k_w_per_m_k": [0.992, 0.973, 1.01], "by_temperature_w_per_m_k": {"100 K": 0.515, "150 K": 0.714, "200 K": 0.843, "250 K": 0.93, "300 K": 0.991, "400 K": 1.07, "500 K": 1.11, "600 K": 1.14}}, "dielectric_response": {"method": "Perturbation theory in r²SCAN+rVV10 by our DFT code, on a shifted 2×2×2 mesh, with the ions' part from the harmonic modes at Γ. One soft mode can dominate that part in a cell.", "known_error": "These weren't themselves checked against measurements. In 356 oxide cells both constants were a median 2% above those of a method in VASP, whose static constant erred by about 25% against measured oxides. That one was 1.6 to 1.8 times too high for five of nine films with much La or Zr, and only 0.4 to 0.6 of the four highest measured constants, those of Nb₂O₅, SrTa₂O₆, LaLuO₃ and a bismuth borate.", "electronic_dielectric_constant": 2.84, "static_dielectric_constant": 9.39, "mean_born_charges_e": {"Al": 2.45, "Ca": 2.3, "O": -1.89}}, "run_times": ["r²SCAN+rVV10 relaxation, perturbation theory with a field and Allen–Feldman sums in our DFT code (97 atoms): 379 s on 16 vCPUs (AMD EPYC)."]}